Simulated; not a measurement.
{"formula": "K2Zn(NH2)4", "space_group": "P-1", "property": "refractive index and optical absorption", "method": {"name": "r²SCAN by independent particles, moved to HSE06's gap, without excitons, local fields, phonons or spin–orbit coupling", "program": "dft", "known_error": "In our tests on 54 crystals with direct gaps over 1.2 eV, it missed the refractive index measured below the gap by 3% on average, while Abbe numbers were about a quarter too high, and absorption near the edge was often only half the measured."}, "notes": ["The onsets share the error of HSE06's gap. In our tests on 150 semiconductors to which it gave 1 to 4 eV, HSE06 missed the measured gap by 0.3 eV on average, and was up to about 1 eV too narrow in ionic ones.", "The remaining notes are on the crystal's structure and ground state.", "The gap in r²SCAN is typically 20 to 30% too narrow, by our tests."], "structure": {"cell": {"a": 6.688, "b": 7.427, "c": 7.888, "alpha": 72.67, "beta": 84.77, "gamma": 63.98}, "sites": [["K", "2i", 0.2036, 0.0639, 0.3203], ["K", "2i", 0.2499, 0.0026, 0.8654], ["Zn", "2i", 0.2845, 0.6003, 0.2306], ["N", "2i", 0.0744, 0.7262, 0.415], ["N", "2i", 0.0986, 0.694, 0.0024], ["N", "2i", 0.4601, 0.2812, 0.3323], ["N", "2i", 0.5039, 0.7343, 0.1812], ["H", "2i", 0.0311, 0.344, 0.5549], ["H", "2i", -0.0027, 0.6196, 0.0349], ["H", "2i", 0.1784, 0.6537, 0.5262], ["H", "2i", 0.2086, 0.6141, 0.9226], ["H", "2i", 0.3886, 0.3484, 0.7098], ["H", "2i", 0.3843, 0.7308, 0.6517], ["H", "2i", 0.4115, 0.2531, 0.4604], ["H", "2i", 0.3995, 0.317, 0.9179]], "relaxed_in": "r²SCAN", "starting_structure": "a calculated one from the Materials Project"}, "values": {"refractive_index_at_long_wavelengths": 1.61, "electronic_permittivity": 2.6, "refractive_index_at_589_nm": 1.64, "refractive_index_at_589_nm_by_polarisation": {"at 34° from a": 1.61, "at 30° from c": 1.63, "nearly perpendicular to the ac plane": 1.68}, "birefringence_at_long_wavelengths": 0.05, "birefringence_at_589_nm": 0.068, "abbe_number": 30, "onset_of_direct_absorption_at_1_per_μm_eV": 3.57, "onset_above_band_gap_eV": 0.04, "onset_of_direct_absorption_at_10_per_μm_eV": 6.08, "direct_absorption_at_589_nm_per_μm": 0, "efficiency_of_an_ideal_solar_cell_0.5_μm_thick_by_direct_absorption_percent": 0.9}, "ground_state": {"method": "r²SCAN", "program": "dft", "energy_above_hull_meV_per_atom": 0, "magnetic_order": "none"}, "notes_on_the_results": {"notes": ["Every transition is moved up by 0.99 eV, which makes the least direct gap 3.53 eV, as in HSE06. That is also its band gap.", "The transition across r²SCAN's least direct gap, at Γ, is allowed: its Kane energy 2|p|²/m is 1.12 eV, as a mean over polarisations.", "Some polarisation reaches 1 per μm at 3.53 eV, and at 4.37 eV all of them do, a spread of 0.84 eV. The first polarisation lies at 18° from b and the last at 13° from a, 89° apart.", "Up to 11 eV, the mean ε₂, smoothed, has a peak of 2.3 at 10.6 eV."]}, "run_times": {"this_property": ["HSE06 single point with band energies (30 atoms, 36 k-points, bands at 6 k-points): 21 s on 16 vCPUs (AMD EPYC).", "r²SCAN single point with independent-particle optics, 2 runs (30 atoms, 60 k-points): 16 s (1 k-point for the optics, 44 empty bands) and 3.4 min (78 empty bands) on 16 vCPUs (AMD EPYC).", "Together these used 65 vCPU-minutes."]}}